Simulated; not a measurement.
{"formula": "AlI3", "space_group": "P2_1/c", "property": "the cohesive energy", "method": {"name": "diffusion Monte Carlo on cohesion, starting from the crystal as relaxed in r²SCAN+rVV10", "program": "QMCPACK 4.4.0; Quantum ESPRESSO 7.5", "as_run": ["QMCPACK calculated the energy by diffusion Monte Carlo, with the nodes of LDA's orbitals, for the structure that r²SCAN+rVV10 relaxed, and moved no atom."], "by_quantity": ["cohesive energy: diffusion Monte Carlo"], "in_general": "Fixed-node diffusion Monte Carlo on LDA's orbitals with ccECP pseudopotentials, extrapolated from two supercells and two time steps, without vibrations or spin–orbit coupling. In our tests this set-up missed twelve simple crystals' measurements without zero-point energy (Goldzak et al., 2022) by 0.05 eV per atom on average and 0.12 at most. r²SCAN's average was 0.06. This set-up missed some compounds of Ti or later groups' metals by up to 0.8. Quantum ESPRESSO gives the crystal's orbitals and size corrections, and QMCPACK its energy. The free atoms are QMCPACK's on PySCF's orbitals, or PySCF's alone for H, Li, Be, Na and Mg. Our own scripts extrapolate the energies.", "caveats": ["Spin–orbit coupling, which is left out, lowers the free atoms by about 0.24 eV per atom, by measured or calculated levels, so the cohesive energy of AlI₃ is too high by up to about that much, here and in a functional alike.", "The error is that of the walks' statistics and of the extrapolation from two supercells to an endless crystal, with an allowance for the fixed nodes and the pseudopotentials. That allowance, 0.06 eV per atom, mostly cancels between two forms of one formula. But a run scatters by about 0.02, or about its statistical error where that is larger, and such scatter doesn't cancel."]}, "notes": ["QMCPACK calculated the energy by diffusion Monte Carlo, with the nodes of LDA's orbitals, for the structure that r²SCAN+rVV10 relaxed, and moved no atom.", "The error is that of the walks' statistics and of the extrapolation from two supercells to an endless crystal, with an allowance for the fixed nodes and the pseudopotentials. That allowance, 0.06 eV per atom, mostly cancels between two forms of one formula. But a run scatters by about 0.02, or about its statistical error where that is larger, and such scatter doesn't cancel. The statistical error is a chosen aim, which longer walks would lower."], "values": {"cohesive_energy_by_diffusion_Monte_Carlo_in_eV_per_atom": 2.71, "correction_by_diffusion_Monte_Carlo_to_the_cohesive_energy_in_eV_per_atom": -0.05}, "structure": {"cell": {"a": 9.568, "b": 6.048, "c": 11.899, "beta": 107.98}, "sites": [["Al", "4e", 0.1952, 0.0017, 0.0484], ["I", "4e", 0.0008, 0.7299, 0.3817], ["I", "4e", 0.3291, 0.2468, 0.4526], ["I", "4e", 0.3314, 0.7479, 0.7108]], "relaxed_in": "r²SCAN+rVV10", "starting_structure": "a measured one from the Crystallography Open Database"}, "notes_on_the_results": {"notes": ["Cohesive energy by diffusion Monte Carlo: 2.71 ± 0.08 eV per atom, from free atoms with the same pseudopotentials, without zero-point motion.", "r²SCAN+rVV10 itself gives 2.76 eV per atom, so the correction by diffusion Monte Carlo is −0.05 ± 0.08.", "The walks were in supercells of 16 and 48 atoms at a time step of 0.025 Ha⁻¹, and in the smaller at 0.05 too. Their cohesive energies were first corrected in LDA, by +0.002 and −0.003 eV per atom for their k-points, and by −0.281 and −0.094 for their size, after Kwee, Zhang and Krakauer (2008). The extrapolation to an endless crystal then changes the larger's by +0.033, and that to no time step by −0.007. The walks' statistics alone give an error of 0.021. Spin–orbit coupling, which is left out, lowers the free atoms by about 0.24 eV per atom, by measured or calculated levels, so the cohesive energy of AlI₃ is too high by up to about that much, here and in a functional alike."], "on_the_method": {"uncertainty_of_the_calculation": {"cohesive energy": "0.08 eV per atom"}}}, "run_times": {"this_calculation": ["Quantum ESPRESSO, LDA ground states without and with the KZK finite-size correction (16 atoms, 16 k-points, 110 Ry cutoff): 4.2 min on 16 vCPUs (AMD EPYC)."]}}